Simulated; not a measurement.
{"formula": "Y2(CN2)3", "space_group": "R-3c", "property": "dielectric response", "method": {"name": "r²SCAN perturbation theory, at 0 K", "program": "dft", "known_error": "In our tests against measurements, in r²SCAN, electronic permittivities of main-group and closed-shell compounds were typically 4% too high (65 crystals), and static ones under 20 were 4% off (85, mostly measured at room temperature)."}, "notes": ["The indices and the reflectance, at normal incidence, hold well below the gap and above the vibrations, and the polarisability is by Clausius and Mossotti's relation. A single permittivity is a mean over directions, and the single index and the reflectance follow from the mean electronic permittivity. The principal indices are listed lowest first, and the birefringence is their spread.", "Tensors have x along a and y in the plane of a and b, and a Born tensor is that of the atom at its site's listed position, with a row for each direction of the field.", "The listed frequencies are harmonic, at Γ and transverse, with each degenerate set given once. Stability away from Γ wasn't calculated.", "The remaining notes are on the crystal's structure and ground state.", "The gap in r²SCAN is typically 20 to 30% too narrow, by our tests."], "caution": "Some of these results are doubtful; see the notes after them.", "values": {"static_permittivity": 8.27, "electronic_permittivity": 3.5, "ionic_permittivity": 4.77, "refractive_index": 1.87, "principal_refractive_indices": [1.678, 1.678, 2.21], "birefringence": 0.532, "reflectance_below_the_gap": 0.092, "electronic_polarisability_Å3_per_formula_unit": 19.4, "static_permittivity_tensor": [[6.04, 0, 0], [0, 6.04, 0], [0, 0, 12.7]], "electronic_permittivity_tensor": [[2.81, 0, 0], [0, 2.81, 0], [0, 0, 4.88]], "born_charges_e": [{"site": "Y", "mean": 4.14, "tensor": [[3.65, 0.1, 0], [-0.1, 3.65, 0], [0, 0, 5.11]]}, {"site": "C", "mean": 1.88, "tensor": [[0.03, 0, 0], [0, 0.81, -1.88], [0, -1.76, 4.8]]}, {"site": "N", "mean": -2.32, "tensor": [[-1.81, -0.2, 1.1], [-0.29, -1.05, -0.7], [1.04, -0.76, -4.1]]}], "infrared_active_frequencies_cm-1": [68, 107, 182, 215, 256, 282, 310, 339, 445, 642, 648, 676, 1351, 2063, 2079], "permittivity_that_each_adds": [0.0, 0.1, 0.29, 0.2, 0.59, 2.23, 0.57, 0.34, 0.01, 0.07, 0.0, 0.06, 0.0, 0.04, 0.28], "other_optical_frequencies_cm-1": [92, 113, 122, 138, 153, 164, 170, 177, 231, 252, 304, 323, 326, 343, 345, 374, 404, 641, 642, 676, 690, 700, 1358, 1360, 1366, 2063, 2257], "highest_polar_longitudinal_frequency_cm-1": 2253}, "structure": {"cell": {"a": 6.451, "c": 29.738}, "sites": [["Y", "12c", 0, 0, 0.1635], ["C", "18e", 0.2926, 0, 0.25], ["N", "36f", 0.0065, 0.4143, 0.9553]], "relaxed_in": "r²SCAN", "starting_structure": "a calculated one from the Materials Project"}, "ground_state": {"method": "r²SCAN", "program": "dft", "energy_above_hull_meV_per_atom": 7, "magnetic_order": "none"}, "notes_on_the_results": {"notes": ["The k-mesh may be coarse for the vibrations. It wasn't refined further, since a small error in their forces would change the static permittivity by under 4%.", "Of the 4.77 that the ions add to the mean permittivity, 2.23 comes from the vibration at 282 cm⁻¹ (kinetic energy 48% N, 37% Y and 15% C), 0.59 from that at 256 cm⁻¹ (67% N, 22% C and 12% Y) and 0.57 from that at 310 cm⁻¹ (62% N, 22% C and 16% Y). The lowest vibration that adds 0.1 or more is at 107 cm⁻¹ (73% N and 24% C), and adds 0.10. The polar vibrations' mean frequency, weighted by what each adds and taken over inverse squares, is 264 cm⁻¹.", "The lowest optical vibration's kinetic energy is 69% Y and 30% N, and the highest one's 69% C and 31% N.", "The structure's symmetry forbids piezoelectricity.", "The remaining notes are on the crystal's structure and ground state.", "The crystal lies 7 meV per atom above another structure of this formula, one built by analogy with a form of Tm₂C₃N₆, in space group C2/m."]}, "run_times": {"this_property": ["r²SCAN DFPT Γ-point phonons, permittivity and Born charges with their ground state (22 atoms, 36 k-points, further k-points of its own for the field's response): 47 s on 16 vCPUs (Intel Xeon)."]}}